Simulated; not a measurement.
{"material": "amorphous Ta₀.₇Si₀.₃O₂.₃₅ on GaN", "family": "amorphous insulators on GaN and silicon carbide", "design": {"channel": "GaN", "host": "Ta", "guest": "Si", "share": 0.3, "nitrogen": 0}, "what": "one periodic stack of amorphous Ta₀.₇Si₀.₃O₂.₃₅ and GaN(0001), with two interfaces", "formula": "Ga120Ta22H18N120O84Si10", "method": "Quenched from the melt with the learned potential PET-MAD, and partly relaxed in r²SCAN with the channel's inner planes held. The barriers use this stack's line-up, HSE06 edges for the channel, and dielectric-dependent PBE0 edges for the vibrating glass. The channel is two mirrored halves, whose backs are capped with hydrogen and face each other across a gap.", "check_against_measurements": {"summary": "Barriers for holes were compared with 18 photoemission values from three groups, mostly of simple oxides on GaN. A change of insulator within one group's values was 0.63 eV off, against 1.03 eV for predicting no change, but among the metal oxides alone it was hardly better than predicting no change. Barriers for electrons failed the same check (1.6 eV off, no better than no change), and oxynitrides, the interface's own dipole and the other properties are unchecked.", "properties": {"barrier for holes": {"bar": "missed, with an error in a change of 0.63 eV, where 0.5 was allowed and predicting no change gives 1.03", "least_change_taken_as_resolved": "0.65 eV"}}, "failed": {"barrier for electrons": "an error in a change of 1.63 eV, against a bar of 0.50 and 1.60 for predicting no change"}}, "known_limit": "Against 12 measured cases on GaN and SiC, ten of this method's conduction edges were within about 0.8 eV, as often high as low. MgO's was about 3 eV too low, and that of an oxide of Al and Ti 1.5 eV too high. So a change in the barrier for electrons between insulators was no better than predicting none.", "caveats": ["By our own rule, a cell is partly crystallised if its cations' strongest Bragg peak is over half a perfect crystal's. Glassy ones have 0.15 to 0.4 of it, and some lie between.", "The hybrid's gaps of these glasses can miss those of real films by about 2 eV either way. Silica's is 9.9 eV against a measured 8.9 (Afanas'ev and Stesmans, 2000), and MgO's barriers on GaN are 2.3 eV for holes and 0.1 for electrons, against a measured 1.2 and 2.8 (Supardan and colleagues, 2019)."], "against_photoemission": "This very pair wasn't compared. In the check's Ta₂O₅ on GaN, the insulator's conduction edge over the channel's valence edge is 0.78 eV above one group's measured value, and the barrier for holes is 0.44 eV above one group's measured value. This design may miss by another amount.", "quench_ps": 13.8, "partly_crystallised": false, "strongest_bragg_peak_of_the_cations": 0.196, "barriers_ev": {"electrons": 1.661, "holes": 1.369}, "r2scan_gap_at_one_k_point_ev": 2.026, "largest_force_left_ev_angstrom": 0.036, "structure_from_learned_potential": {"lattice_angstrom": [[9.567, 5.524, 0.0], [-9.567, 5.524, 0.0], [0.0, 0.0, 46.553]], "sites_fractional": [["Ga", 0.9946, 0.496, 0.6028], ["Ga", 0.162, 0.8329, 0.6052], ["Ga", 0.9949, 0.9993, 0.603], ["Ga", 0.1565, 0.3269, 0.6041], ["Ga", 0.3269, 0.6603, 0.6018], ["Ga", 0.329, 0.1635, 0.6008], ["Ga", 0.4985, 0.5011, 0.6031], ["Ga", 0.6644, 0.8309, 0.6036], ["Ga", 0.4904, 0.9905, 0.6002], ["Ga", 0.6621, 0.3312, 0.5954], ["Ga", 0.8316, 0.6704, 0.6014], ["Ga", 0.822, 0.1633, 0.604], ["N", 0.1607, 0.6659, 0.5896], ["N", 0.3265, 0.9959, 0.5885], ["N", 0.1621, 0.1656, 0.5893], ["N", 0.3266, 0.4911, 0.5894], ["N", 0.4956, 0.8243, 0.5886], ["N", 0.496, 0.3328, 0.5884], ["N", 0.6632, 0.6651, 0.5882], ["N", 0.8285, 0.0007, 0.5894], ["N", 0.658, 0.1627, 0.5875], ["N", 0.8299, 0.4999, 0.5892], ["N", 0.0009, 0.8368, 0.5886], ["N", 0.9916, 0.3275, 0.5892], ["Ga", 0.1661, 0.6675, 0.5475], ["Ga", 0.3316, 0.9986, 0.5468], ["Ga", 0.1651, 0.1667, 0.5472], ["Ga", 0.3322, 0.4982, 0.5473], ["Ga", 0.5, 0.8312, 0.5468], ["Ga", 0.4982, 0.3338, 0.546], ["Ga", 0.6661, 0.6668, 0.5469], ["Ga", 0.8327, 1.0, 0.5474], ["Ga", 0.6664, 0.1649, 0.5457], ["Ga", 0.8349, 0.5019, 0.5462], ["Ga", 0.0015, 0.8349, 0.5471], ["Ga", 0.9991, 0.3321, 0.5474], ["N", 0.0, 0.5, 0.5332], ["N", 0.1667, 0.8333, 0.5332], ["N", 0.0, 0.0, 0.5332], ["N", 0.1667, 0.3333, 0.5332], ["N", 0.3333, 0.6667, 0.5332], ["N", 0.3333, 0.1667, 0.5332], ["N", 0.5, 0.5, 0.5332], ["N", 0.6667, 0.8333, 0.5332], ["N", 0.5, 0.0, 0.5332], ["N", 0.6667, 0.3333, 0.5332], ["N", 0.8333, 0.6667, 0.5332], ["N", 0.8333, 0.1667, 0.5332], ["Ga", 0.0, 0.5, 0.4911], ["Ga", 0.1667, 0.8333, 0.4911], ["Ga", 0.0, 0.0, 0.4911], ["Ga", 0.1667, 0.3333, 0.4911], ["Ga", 0.3333, 0.6667, 0.4911], ["Ga", 0.3333, 0.1667, 0.4911], ["Ga", 0.5, 0.5, 0.4911], ["Ga", 0.6667, 0.8333, 0.4911], ["Ga", 0.5, 0.0, 0.4911], ["Ga", 0.6667, 0.3333, 0.4911], ["Ga", 0.8333, 0.6667, 0.4911], ["Ga", 0.8333, 0.1667, 0.4911], ["N", 0.1667, 0.6667, 0.4774], ["N", 0.3333, 1.0, 0.4774], ["N", 0.1667, 0.1667, 0.4774], ["N", 0.3333, 0.5, 0.4774], ["N", 0.5, 0.8333, 0.4774], ["N", 0.5, 0.3333, 0.4774], ["N", 0.6667, 0.6667, 0.4774], ["N", 0.8333, 1.0, 0.4774], ["N", 0.6667, 0.1667, 0.4774], ["N", 0.8333, 0.5, 0.4774], ["N", 0.0, 0.8333, 0.4774], ["N", 1.0, 0.3333, 0.4774], ["Ga", 0.1667, 0.6667, 0.4353], ["Ga", 0.3333, 1.0, 0.4353], ["Ga", 0.1667, 0.1667, 0.4353], ["Ga", 0.3333, 0.5, 0.4353], ["Ga", 0.5, 0.8333, 0.4353], ["Ga", 0.5, 0.3333, 0.4353], ["Ga", 0.6667, 0.6667, 0.4353], ["Ga", 0.8333, 1.0, 0.4353], ["Ga", 0.6667, 0.1667, 0.4353], ["Ga", 0.8333, 0.5, 0.4353], ["Ga", 0.0, 0.8333, 0.4353], ["Ga", 1.0, 0.3333, 0.4353], ["N", 0.0, 0.5, 0.4216], ["N", 0.1667, 0.8333, 0.4216], ["N", 0.0, 0.0, 0.4216], ["N", 0.1667, 0.3333, 0.4216], ["N", 0.3333, 0.6667, 0.4216], ["N", 0.3333, 0.1667, 0.4216], ["N", 0.5, 0.5, 0.4216], ["N", 0.6667, 0.8333, 0.4216], ["N", 0.5, 0.0, 0.4216], ["N", 0.6667, 0.3333, 0.4216], ["N", 0.8333, 0.6667, 0.4216], ["N", 0.8333, 0.1667, 0.4216], ["Ga", 0.0, 0.5, 0.3795], ["Ga", 0.1667, 0.8333, 0.3795], ["Ga", 0.0, 0.0, 0.3795], ["Ga", 0.1667, 0.3333, 0.3795], ["Ga", 0.3333, 0.6667, 0.3795], ["Ga", 0.3333, 0.1667, 0.3795], ["Ga", 0.5, 0.5, 0.3795], ["Ga", 0.6667, 0.8333, 0.3795], ["Ga", 0.5, 0.0, 0.3795], ["Ga", 0.6667, 0.3333, 0.3795], ["Ga", 0.8333, 0.6667, 0.3795], ["Ga", 0.8333, 0.1667, 0.3795], ["N", 0.1667, 0.6667, 0.3658], ["N", 0.3333, 1.0, 0.3658], ["N", 0.1667, 0.1667, 0.3658], ["N", 0.3333, 0.5, 0.3658], ["N", 0.5, 0.8333, 0.3658], ["N", 0.5, 0.3333, 0.3658], ["N", 0.6667, 0.6667, 0.3658], ["N", 0.8333, 1.0, 0.3658], ["N", 0.6667, 0.1667, 0.3658], ["N", 0.8333, 0.5, 0.3658], ["N", 0.0, 0.8333, 0.3658], ["N", 1.0, 0.3333, 0.3658], ["H", 0.3333, 1.0, 0.3439], ["H", 0.1667, 0.1667, 0.3439], ["H", 0.3333, 0.5, 0.3439], ["H", 0.5, 0.8333, 0.3439], ["H", 0.6667, 0.6667, 0.3439], ["H", 0.6667, 0.1667, 0.3439], ["H", 0.8333, 0.5, 0.3439], ["H", 0.0, 0.8333, 0.3439], ["H", 1.0, 0.3333, 0.3439], ["Ga", 0.9969, 0.5046, 0.9982], ["Ga", 0.1622, 0.834, 0.996], ["Ga", 0.9998, 0.0096, 0.0035], ["Ga", 0.1686, 0.3448, 0.9966], ["Ga", 0.3332, 0.6809, 0.0001], ["Ga", 0.3371, 0.1811, 0.9984], ["Ga", 0.5028, 0.5069, 0.0016], ["Ga", 0.669, 0.8397, 0.0029], ["Ga", 0.494, 0.9944, 0.9967], ["Ga", 0.6617, 0.3324, 0.0012], ["Ga", 0.8299, 0.6689, 0.0014], ["Ga", 0.8318, 0.1703, 0.0004], ["N", 0.1614, 0.6703, 0.0136], ["N", 0.3302, 0.005, 0.0099], ["N", 0.1722, 0.1801, 0.0133], ["N", 0.3344, 0.5101, 0.0123], ["N", 0.5028, 0.8397, 0.0149], ["N", 0.5022, 0.3401, 0.0151], ["N", 0.669, 0.6732, 0.0158], ["N", 0.8311, 0.0068, 0.016], ["N", 0.6589, 0.1646, 0.0136], ["N", 0.8284, 0.4994, 0.0136], ["N", 0.9987, 0.8389, 0.0136], ["N", 0.0013, 0.3396, 0.0122], ["Ga", 0.1655, 0.6672, 0.0552], ["Ga", 0.333, 0.0004, 0.0538], ["Ga", 0.169, 0.1701, 0.0553], ["Ga", 0.333, 0.5013, 0.0549], ["Ga", 0.5003, 0.8346, 0.0561], ["Ga", 0.5005, 0.3339, 0.0562], ["Ga", 0.6673, 0.6674, 0.0567], ["Ga", 0.8327, 0.001, 0.0569], ["Ga", 0.665, 0.1654, 0.0553], ["Ga", 0.8329, 0.4994, 0.0556], ["Ga", 0.0006, 0.8338, 0.0555], ["Ga", 0.0009, 0.3345, 0.0547], ["N", 0.0, 0.5, 0.0695], ["N", 0.1667, 0.8333, 0.0695], ["N", 0.0, 0.0, 0.0695], ["N", 0.1667, 0.3333, 0.0695], ["N", 0.3333, 0.6667, 0.0695], ["N", 0.3333, 0.1667, 0.0695], ["N", 0.5, 0.5, 0.0695], ["N", 0.6667, 0.8333, 0.0695], ["N", 0.5, 0.0, 0.0695], ["N", 0.6667, 0.3333, 0.0695], ["N", 0.8333, 0.6667, 0.0695], ["N", 0.8333, 0.1667, 0.0695], ["Ga", 0.0, 0.5, 0.1116], ["Ga", 0.1667, 0.8333, 0.1116], ["Ga", 0.0, 0.0, 0.1116], ["Ga", 0.1667, 0.3333, 0.1116], ["Ga", 0.3333, 0.6667, 0.1116], ["Ga", 0.3333, 0.1667, 0.1116], ["Ga", 0.5, 0.5, 0.1116], ["Ga", 0.6667, 0.8333, 0.1116], ["Ga", 0.5, 0.0, 0.1116], ["Ga", 0.6667, 0.3333, 0.1116], ["Ga", 0.8333, 0.6667, 0.1116], ["Ga", 0.8333, 0.1667, 0.1116], ["N", 0.1667, 0.6667, 0.1253], ["N", 0.3333, 1.0, 0.1253], ["N", 0.1667, 0.1667, 0.1253], ["N", 0.3333, 0.5, 0.1253], ["N", 0.5, 0.8333, 0.1253], ["N", 0.5, 0.3333, 0.1253], ["N", 0.6667, 0.6667, 0.1253], ["N", 0.8333, 1.0, 0.1253], ["N", 0.6667, 0.1667, 0.1253], ["N", 0.8333, 0.5, 0.1253], ["N", 0.0, 0.8333, 0.1253], ["N", 1.0, 0.3333, 0.1253], ["Ga", 0.1667, 0.6667, 0.1674], ["Ga", 0.3333, 1.0, 0.1674], ["Ga", 0.1667, 0.1667, 0.1674], ["Ga", 0.3333, 0.5, 0.1674], ["Ga", 0.5, 0.8333, 0.1674], ["Ga", 0.5, 0.3333, 0.1674], ["Ga", 0.6667, 0.6667, 0.1674], ["Ga", 0.8333, 1.0, 0.1674], ["Ga", 0.6667, 0.1667, 0.1674], ["Ga", 0.8333, 0.5, 0.1674], ["Ga", 0.0, 0.8333, 0.1674], ["Ga", 1.0, 0.3333, 0.1674], ["N", 0.0, 0.5, 0.1811], ["N", 0.1667, 0.8333, 0.1811], ["N", 0.0, 0.0, 0.1811], ["N", 0.1667, 0.3333, 0.1811], ["N", 0.3333, 0.6667, 0.1811], ["N", 0.3333, 0.1667, 0.1811], ["N", 0.5, 0.5, 0.1811], ["N", 0.6667, 0.8333, 0.1811], ["N", 0.5, 0.0, 0.1811], ["N", 0.6667, 0.3333, 0.1811], ["N", 0.8333, 0.6667, 0.1811], ["N", 0.8333, 0.1667, 0.1811], ["Ga", 0.0, 0.5, 0.2232], ["Ga", 0.1667, 0.8333, 0.2232], ["Ga", 0.0, 0.0, 0.2232], ["Ga", 0.1667, 0.3333, 0.2232], ["Ga", 0.3333, 0.6667, 0.2232], ["Ga", 0.3333, 0.1667, 0.2232], ["Ga", 0.5, 0.5, 0.2232], ["Ga", 0.6667, 0.8333, 0.2232], ["Ga", 0.5, 0.0, 0.2232], ["Ga", 0.6667, 0.3333, 0.2232], ["Ga", 0.8333, 0.6667, 0.2232], ["Ga", 0.8333, 0.1667, 0.2232], ["N", 0.1667, 0.6667, 0.2369], ["N", 0.3333, 1.0, 0.2369], ["N", 0.1667, 0.1667, 0.2369], ["N", 0.3333, 0.5, 0.2369], ["N", 0.5, 0.8333, 0.2369], ["N", 0.5, 0.3333, 0.2369], ["N", 0.6667, 0.6667, 0.2369], ["N", 0.8333, 1.0, 0.2369], ["N", 0.6667, 0.1667, 0.2369], ["N", 0.8333, 0.5, 0.2369], ["N", 0.0, 0.8333, 0.2369], ["N", 1.0, 0.3333, 0.2369], ["H", 0.3333, 1.0, 0.2588], ["H", 0.1667, 0.1667, 0.2588], ["H", 0.3333, 0.5, 0.2588], ["H", 0.5, 0.8333, 0.2588], ["H", 0.6667, 0.6667, 0.2588], ["H", 0.6667, 0.1667, 0.2588], ["H", 0.8333, 0.5, 0.2588], ["H", 0.0, 0.8333, 0.2588], ["H", 1.0, 0.3333, 0.2588], ["Ta", 0.2665, 0.5072, 0.924], ["Ta", 0.0802, 0.3672, 0.7935], ["O", 0.9828, 0.5396, 0.9603], ["Ta", 0.1536, 0.8273, 0.6848], ["O", 0.3837, 0.442, 0.7358], ["O", 0.3444, 0.7897, 0.9679], ["O", 0.3468, 0.6626, 0.7323], ["O", 0.1477, 0.0927, 0.9212], ["O", 0.6935, 0.6414, 0.6859], ["O", 0.1116, 0.7127, 0.8447], ["O", 0.4931, 0.3215, 0.8646], ["O", 0.2863, 0.6113, 0.8171], ["O", 0.4578, 0.3224, 0.8081], ["O", 0.4438, 0.5887, 0.6881], ["O", 0.8483, 0.9428, 0.812], ["O", 0.5219, 0.501, 0.6414], ["Si", 0.6741, 0.1742, 0.946], ["O", 0.3809, 0.828, 0.8435], ["O", 0.4855, 0.3719, 0.6896], ["O", 0.1007, 0.8175, 0.9583], ["Si", 0.9728, 0.6691, 0.9468], ["O", 0.6521, 0.7177, 0.838], ["O", 0.6695, 0.1061, 0.7876], ["O", 0.5788, 0.8315, 0.7964], ["Ta", 0.964, 0.0302, 0.9306], ["O", 0.7068, 0.3275, 0.83], ["O", 0.9911, 0.8297, 0.6885], ["O", 0.1396, 0.4097, 0.8908], ["O", 0.2078, 0.1786, 0.8693], ["O", 0.5902, 0.9158, 0.9069], ["Ta", 0.5718, 0.5067, 0.8822], ["O", 0.143, 0.7644, 0.7296], ["Ta", 0.2397, 0.3608, 0.8653], ["O", 0.3116, 0.0052, 0.6946], ["Si", 0.3377, 0.5303, 0.7152], ["O", 0.5526, 0.5412, 0.9641], ["O", 0.9863, 0.0788, 0.9685], ["O", 0.961, 0.4107, 0.8146], ["O", 0.6204, 0.2851, 0.9584], ["O", 0.8647, 0.7086, 0.6392], ["Si", 0.6146, 0.0787, 0.6574], ["O", 0.4505, 0.6679, 0.936], ["O", 0.9327, 0.2256, 0.6974], ["O", 0.683, 0.8426, 0.9632], ["O", 0.3646, 0.9239, 0.8979], ["O", 0.9214, 0.4945, 0.8651], ["O", 0.4862, 0.5499, 0.7874], ["Si", 0.8062, 0.8572, 0.8426], ["O", 0.9365, 0.1922, 0.7815], ["O", 0.2184, 0.7738, 0.7931], ["O", 0.8101, 0.2001, 0.9626], ["O", 0.2155, 0.2992, 0.7796], ["O", 0.8241, 0.6598, 0.9604], ["O", 0.4217, 0.5138, 0.8515], ["Ta", 0.7397, 0.082, 0.8849], ["O", 0.8656, 0.9802, 0.6908], ["O", 0.1112, 0.8791, 0.8866], ["Ta", 0.033, 0.1488, 0.6734], ["Ta", 0.3915, 0.1852, 0.6767], ["Ta", 0.7625, 0.007, 0.7853], ["O", 0.621, 0.6773, 0.9014], ["O", 0.5648, 0.19, 0.6678], ["O", 0.9519, 0.651, 0.9124], ["O", 0.4479, 0.0881, 0.8017], ["O", 0.5357, 0.0215, 0.9552], ["O", 0.9861, 0.4664, 0.6416], ["O", 0.3512, 0.053, 0.8547], ["O", 0.7667, 0.1521, 0.6417], ["O", 0.9171, 0.8097, 0.8502], ["O", 0.7822, 0.9551, 0.8647], ["O", 0.3335, 0.1752, 0.64], ["O", 0.405, 0.919, 0.7524], ["Ta", 0.8221, 0.8055, 0.6664], ["O", 0.5826, 0.0704, 0.8592], ["Ta", 0.2507, 0.0575, 0.8925], ["O", 0.4885, 0.9647, 0.6384], ["O", 0.1322, 0.5155, 0.7667], ["Ta", 0.3964, 0.3591, 0.7711], ["Si", 0.5368, 0.5262, 0.6753], ["O", 0.8576, 0.8434, 0.9239], ["Ta", 0.517, 0.0992, 0.7642], ["O", 0.6283, 0.0009, 0.6862], ["Si", 0.2364, 0.7277, 0.8252], ["Ta", 0.5123, 0.2254, 0.833], ["Ta", 0.4218, 0.8297, 0.9295], ["Si", 0.491, 0.2928, 0.9388], ["O", 0.7636, 0.967, 0.7461], ["O", 0.7507, 0.5739, 0.8698], ["O", 0.4525, 0.2304, 0.7542], ["Ta", 0.2393, 0.7209, 0.7547], ["O", 0.6983, 0.8277, 0.6421], ["O", 0.1901, 0.413, 0.958], ["O", 0.9001, 0.128, 0.9093], ["O", 0.3725, 0.2636, 0.9623], ["O", 0.1922, 0.1661, 0.6883], ["O", 0.6729, 0.1559, 0.7339], ["Si", 0.4211, 0.9572, 0.865], ["Ta", 0.6668, 0.6951, 0.941], ["O", 0.9897, 0.0136, 0.6431], ["O", 0.6967, 0.1924, 0.9121], ["Ta", 0.1424, 0.5032, 0.6637], ["O", 0.415, 0.164, 0.9163], ["O", 0.1115, 0.3047, 0.6451], ["Ta", 0.7678, 0.0802, 0.7137], ["O", 0.1432, 0.6499, 0.6834], ["O", 0.2501, 0.6667, 0.9149], ["O", 0.2888, 0.6053, 0.6397], ["O", 0.3656, 0.4326, 0.9027], ["O", 0.1471, 0.3399, 0.8307], ["Si", 0.8615, 0.368, 0.8431], ["O", 0.5882, 0.4301, 0.9186], ["Ta", 0.4857, 0.6609, 0.8165], ["O", 0.1871, 0.4368, 0.6991], ["O", 0.8493, 0.2313, 0.8584], ["O", 0.1718, 0.8455, 0.6448], ["Ta", 0.9617, 0.6848, 0.872]]}, "structure_after_r2scan": {"lattice_angstrom": [[9.567, 5.524, 0.0], [-9.567, 5.524, 0.0], [0.0, 0.0, 46.553]], "sites_fractional": [["Ga", 0.9992, 0.4953, 0.6035], ["Ga", 0.1653, 0.8315, 0.6059], ["Ga", 0.9991, 0.9988, 0.6032], ["Ga", 0.1609, 0.3263, 0.6039], ["Ga", 0.3313, 0.6602, 0.6018], ["Ga", 0.333, 0.1626, 0.6011], ["Ga", 0.5023, 0.5006, 0.6031], ["Ga", 0.669, 0.8305, 0.6041], ["Ga", 0.4946, 0.99, 0.601], ["Ga", 0.6648, 0.3308, 0.596], ["Ga", 0.8355, 0.6696, 0.6017], ["Ga", 0.8268, 0.163, 0.604], ["N", 0.1646, 0.665, 0.5899], ["N", 0.3303, 0.9946, 0.5888], ["N", 0.1664, 0.1649, 0.5894], ["N", 0.3305, 0.4908, 0.5893], ["N", 0.5, 0.8243, 0.5887], ["N", 0.4989, 0.3322, 0.5883], ["N", 0.6673, 0.6649, 0.5883], ["N", 0.8326, 0.0002, 0.5895], ["N", 0.6618, 0.1626, 0.588], ["N", 0.834, 0.4987, 0.5895], ["N", 0.0049, 0.8366, 0.5887], ["N", 0.9956, 0.3272, 0.5893], ["Ga", 0.1666, 0.6675, 0.5477], ["Ga", 0.332, 0.9982, 0.5471], ["Ga", 0.1658, 0.1666, 0.5472], ["Ga", 0.3327, 0.4982, 0.5473], ["Ga", 0.5006, 0.8313, 0.547], ["Ga", 0.4986, 0.3337, 0.5461], ["Ga", 0.6667, 0.6671, 0.547], ["Ga", 0.8332, 0.9998, 0.5476], ["Ga", 0.6665, 0.1648, 0.546], ["Ga", 0.8354, 0.5017, 0.5465], ["Ga", 0.0021, 0.835, 0.5472], ["Ga", 0.9995, 0.3322, 0.5474], ["N", 0.0, 0.5, 0.5332], ["N", 0.1667, 0.8333, 0.5332], ["N", 0.0, 0.0, 0.5332], ["N", 0.1667, 0.3333, 0.5332], ["N", 0.3333, 0.6667, 0.5332], ["N", 0.3333, 0.1667, 0.5332], ["N", 0.5, 0.5, 0.5332], ["N", 0.6667, 0.8333, 0.5332], ["N", 0.5, 0.0, 0.5332], ["N", 0.6667, 0.3333, 0.5332], ["N", 0.8333, 0.6667, 0.5332], ["N", 0.8333, 0.1667, 0.5332], ["Ga", 0.0, 0.5, 0.4911], ["Ga", 0.1667, 0.8333, 0.4911], ["Ga", 0.0, 0.0, 0.4911], ["Ga", 0.1667, 0.3333, 0.4911], ["Ga", 0.3333, 0.6667, 0.4911], ["Ga", 0.3333, 0.1667, 0.4911], ["Ga", 0.5, 0.5, 0.4911], ["Ga", 0.6667, 0.8333, 0.4911], ["Ga", 0.5, 0.0, 0.4911], ["Ga", 0.6667, 0.3333, 0.4911], ["Ga", 0.8333, 0.6667, 0.4911], ["Ga", 0.8333, 0.1667, 0.4911], ["N", 0.1667, 0.6667, 0.4774], ["N", 0.3333, 1.0, 0.4774], ["N", 0.1667, 0.1667, 0.4774], ["N", 0.3333, 0.5, 0.4774], ["N", 0.5, 0.8333, 0.4774], ["N", 0.5, 0.3333, 0.4774], ["N", 0.6667, 0.6667, 0.4774], ["N", 0.8333, 1.0, 0.4774], ["N", 0.6667, 0.1667, 0.4774], ["N", 0.8333, 0.5, 0.4774], ["N", 0.0, 0.8333, 0.4774], ["N", 1.0, 0.3333, 0.4774], ["Ga", 0.1667, 0.6667, 0.4353], ["Ga", 0.3333, 1.0, 0.4353], ["Ga", 0.1667, 0.1667, 0.4353], ["Ga", 0.3333, 0.5, 0.4353], ["Ga", 0.5, 0.8333, 0.4353], ["Ga", 0.5, 0.3333, 0.4353], ["Ga", 0.6667, 0.6667, 0.4353], ["Ga", 0.8333, 1.0, 0.4353], ["Ga", 0.6667, 0.1667, 0.4353], ["Ga", 0.8333, 0.5, 0.4353], ["Ga", 0.0, 0.8333, 0.4353], ["Ga", 1.0, 0.3333, 0.4353], ["N", 0.0, 0.5, 0.4216], ["N", 0.1667, 0.8333, 0.4216], ["N", 0.0, 0.0, 0.4216], ["N", 0.1667, 0.3333, 0.4216], ["N", 0.3333, 0.6667, 0.4216], ["N", 0.3333, 0.1667, 0.4216], ["N", 0.5, 0.5, 0.4216], ["N", 0.6667, 0.8333, 0.4216], ["N", 0.5, 0.0, 0.4216], ["N", 0.6667, 0.3333, 0.4216], ["N", 0.8333, 0.6667, 0.4216], ["N", 0.8333, 0.1667, 0.4216], ["Ga", 0.0, 0.5, 0.3795], ["Ga", 0.1667, 0.8333, 0.3795], ["Ga", 0.0, 0.0, 0.3795], ["Ga", 0.1667, 0.3333, 0.3795], ["Ga", 0.3333, 0.6667, 0.3795], ["Ga", 0.3333, 0.1667, 0.3795], ["Ga", 0.5, 0.5, 0.3795], ["Ga", 0.6667, 0.8333, 0.3795], ["Ga", 0.5, 0.0, 0.3795], ["Ga", 0.6667, 0.3333, 0.3795], ["Ga", 0.8333, 0.6667, 0.3795], ["Ga", 0.8333, 0.1667, 0.3795], ["N", 0.1667, 0.6667, 0.3658], ["N", 0.3333, 1.0, 0.3658], ["N", 0.1667, 0.1667, 0.3658], ["N", 0.3333, 0.5, 0.3658], ["N", 0.5, 0.8333, 0.3658], ["N", 0.5, 0.3333, 0.3658], ["N", 0.6667, 0.6667, 0.3658], ["N", 0.8333, 1.0, 0.3658], ["N", 0.6667, 0.1667, 0.3658], ["N", 0.8333, 0.5, 0.3658], ["N", 0.0, 0.8333, 0.3658], ["N", 1.0, 0.3333, 0.3658], ["H", 0.3333, 1.0, 0.3439], ["H", 0.1667, 0.1667, 0.3439], ["H", 0.3333, 0.5, 0.3439], ["H", 0.5, 0.8333, 0.3439], ["H", 0.6667, 0.6667, 0.3439], ["H", 0.6667, 0.1667, 0.3439], ["H", 0.8333, 0.5, 0.3439], ["H", 0.0, 0.8333, 0.3439], ["H", 1.0, 0.3333, 0.3439], ["Ga", 0.9989, 0.5024, 0.9988], ["Ga", 0.1622, 0.8311, 0.9964], ["Ga", 0.0012, 0.0066, 0.0039], ["Ga", 0.1706, 0.342, 0.9967], ["Ga", 0.3338, 0.6772, 0.0003], ["Ga", 0.3382, 0.1775, 0.9984], ["Ga", 0.5051, 0.5047, 0.0014], ["Ga", 0.6703, 0.8373, 0.0026], ["Ga", 0.4987, 0.9945, 0.9973], ["Ga", 0.663, 0.3298, 0.0009], ["Ga", 0.8311, 0.666, 0.0014], ["Ga", 0.8341, 0.1689, 0.0009], ["N", 0.1635, 0.669, 0.0139], ["N", 0.3322, 0.0018, 0.0098], ["N", 0.1736, 0.1776, 0.0133], ["N", 0.3365, 0.5077, 0.0122], ["N", 0.504, 0.8378, 0.0147], ["N", 0.5032, 0.3372, 0.0148], ["N", 0.6705, 0.6713, 0.0156], ["N", 0.8327, 0.0047, 0.0158], ["N", 0.6616, 0.1637, 0.0139], ["N", 0.8295, 0.497, 0.0137], ["N", 0.9996, 0.836, 0.0137], ["N", 0.0038, 0.3379, 0.0125], ["Ga", 0.1658, 0.6671, 0.0553], ["Ga", 0.3331, 0.9999, 0.0539], ["Ga", 0.1691, 0.1699, 0.0554], ["Ga", 0.3333, 0.501, 0.0549], ["Ga", 0.5005, 0.8345, 0.056], ["Ga", 0.5007, 0.3336, 0.0561], ["Ga", 0.6675, 0.6673, 0.0566], ["Ga", 0.8326, 0.0007, 0.0568], ["Ga", 0.6653, 0.1656, 0.0555], ["Ga", 0.8328, 0.4991, 0.0556], ["Ga", 0.0005, 0.8332, 0.0556], ["Ga", 0.0014, 0.3345, 0.0549], ["N", 0.0, 0.5, 0.0695], ["N", 0.1667, 0.8333, 0.0695], ["N", 0.0, 0.0, 0.0695], ["N", 0.1667, 0.3333, 0.0695], ["N", 0.3333, 0.6667, 0.0695], ["N", 0.3333, 0.1667, 0.0695], ["N", 0.5, 0.5, 0.0695], ["N", 0.6667, 0.8333, 0.0695], ["N", 0.5, 0.0, 0.0695], ["N", 0.6667, 0.3333, 0.0695], ["N", 0.8333, 0.6667, 0.0695], ["N", 0.8333, 0.1667, 0.0695], ["Ga", 0.0, 0.5, 0.1116], ["Ga", 0.1667, 0.8333, 0.1116], ["Ga", 0.0, 0.0, 0.1116], ["Ga", 0.1667, 0.3333, 0.1116], ["Ga", 0.3333, 0.6667, 0.1116], ["Ga", 0.3333, 0.1667, 0.1116], ["Ga", 0.5, 0.5, 0.1116], ["Ga", 0.6667, 0.8333, 0.1116], ["Ga", 0.5, 0.0, 0.1116], ["Ga", 0.6667, 0.3333, 0.1116], ["Ga", 0.8333, 0.6667, 0.1116], ["Ga", 0.8333, 0.1667, 0.1116], ["N", 0.1667, 0.6667, 0.1253], ["N", 0.3333, 1.0, 0.1253], ["N", 0.1667, 0.1667, 0.1253], ["N", 0.3333, 0.5, 0.1253], ["N", 0.5, 0.8333, 0.1253], ["N", 0.5, 0.3333, 0.1253], ["N", 0.6667, 0.6667, 0.1253], ["N", 0.8333, 1.0, 0.1253], ["N", 0.6667, 0.1667, 0.1253], ["N", 0.8333, 0.5, 0.1253], ["N", 0.0, 0.8333, 0.1253], ["N", 1.0, 0.3333, 0.1253], ["Ga", 0.1667, 0.6667, 0.1674], ["Ga", 0.3333, 1.0, 0.1674], ["Ga", 0.1667, 0.1667, 0.1674], ["Ga", 0.3333, 0.5, 0.1674], ["Ga", 0.5, 0.8333, 0.1674], ["Ga", 0.5, 0.3333, 0.1674], ["Ga", 0.6667, 0.6667, 0.1674], ["Ga", 0.8333, 1.0, 0.1674], ["Ga", 0.6667, 0.1667, 0.1674], ["Ga", 0.8333, 0.5, 0.1674], ["Ga", 0.0, 0.8333, 0.1674], ["Ga", 1.0, 0.3333, 0.1674], ["N", 0.0, 0.5, 0.1811], ["N", 0.1667, 0.8333, 0.1811], ["N", 0.0, 0.0, 0.1811], ["N", 0.1667, 0.3333, 0.1811], ["N", 0.3333, 0.6667, 0.1811], ["N", 0.3333, 0.1667, 0.1811], ["N", 0.5, 0.5, 0.1811], ["N", 0.6667, 0.8333, 0.1811], ["N", 0.5, 0.0, 0.1811], ["N", 0.6667, 0.3333, 0.1811], ["N", 0.8333, 0.6667, 0.1811], ["N", 0.8333, 0.1667, 0.1811], ["Ga", 0.0, 0.5, 0.2232], ["Ga", 0.1667, 0.8333, 0.2232], ["Ga", 0.0, 0.0, 0.2232], ["Ga", 0.1667, 0.3333, 0.2232], ["Ga", 0.3333, 0.6667, 0.2232], ["Ga", 0.3333, 0.1667, 0.2232], ["Ga", 0.5, 0.5, 0.2232], ["Ga", 0.6667, 0.8333, 0.2232], ["Ga", 0.5, 0.0, 0.2232], ["Ga", 0.6667, 0.3333, 0.2232], ["Ga", 0.8333, 0.6667, 0.2232], ["Ga", 0.8333, 0.1667, 0.2232], ["N", 0.1667, 0.6667, 0.2369], ["N", 0.3333, 1.0, 0.2369], ["N", 0.1667, 0.1667, 0.2369], ["N", 0.3333, 0.5, 0.2369], ["N", 0.5, 0.8333, 0.2369], ["N", 0.5, 0.3333, 0.2369], ["N", 0.6667, 0.6667, 0.2369], ["N", 0.8333, 1.0, 0.2369], ["N", 0.6667, 0.1667, 0.2369], ["N", 0.8333, 0.5, 0.2369], ["N", 0.0, 0.8333, 0.2369], ["N", 1.0, 0.3333, 0.2369], ["H", 0.3333, 1.0, 0.2588], ["H", 0.1667, 0.1667, 0.2588], ["H", 0.3333, 0.5, 0.2588], ["H", 0.5, 0.8333, 0.2588], ["H", 0.6667, 0.6667, 0.2588], ["H", 0.6667, 0.1667, 0.2588], ["H", 0.8333, 0.5, 0.2588], ["H", 0.0, 0.8333, 0.2588], ["H", 1.0, 0.3333, 0.2588], ["Ta", 0.2697, 0.4883, 0.9228], ["Ta", 0.0879, 0.3498, 0.7929], ["O", 0.9847, 0.5307, 0.9607], ["Ta", 0.1667, 0.8228, 0.6856], ["O", 0.3929, 0.428, 0.7357], ["O", 0.3443, 0.7683, 0.9662], ["O", 0.3575, 0.6498, 0.733], ["O", 0.1561, 0.0784, 0.9204], ["O", 0.7064, 0.6401, 0.6856], ["O", 0.125, 0.6986, 0.8451], ["O", 0.4955, 0.2992, 0.865], ["O", 0.297, 0.5953, 0.817], ["O", 0.4617, 0.3007, 0.8081], ["O", 0.4555, 0.5822, 0.6886], ["O", 0.8589, 0.9316, 0.8126], ["O", 0.5348, 0.5009, 0.6411], ["Si", 0.6774, 0.16, 0.9461], ["O", 0.3945, 0.8125, 0.8433], ["O", 0.5018, 0.3694, 0.6891], ["O", 0.1043, 0.8085, 0.9583], ["Si", 0.9756, 0.6601, 0.9469], ["O", 0.6614, 0.706, 0.8383], ["O", 0.6795, 0.087, 0.7886], ["O", 0.5906, 0.8124, 0.7953], ["Ta", 0.9722, 0.0174, 0.9298], ["O", 0.7143, 0.3132, 0.8304], ["O", 0.0023, 0.8217, 0.6889], ["O", 0.1452, 0.3878, 0.8897], ["O", 0.2115, 0.1579, 0.8683], ["O", 0.5995, 0.9029, 0.9074], ["Ta", 0.5795, 0.4888, 0.8818], ["O", 0.1523, 0.7554, 0.7303], ["Ta", 0.2483, 0.3416, 0.8645], ["O", 0.3235, 0.001, 0.6953], ["Si", 0.3486, 0.5187, 0.7156], ["O", 0.5609, 0.5301, 0.9641], ["O", 0.99, 0.0609, 0.9676], ["O", 0.9675, 0.3911, 0.8143], ["O", 0.623, 0.2711, 0.9585], ["O", 0.8784, 0.7056, 0.6391], ["Si", 0.6284, 0.0758, 0.6582], ["O", 0.4558, 0.6506, 0.9349], ["O", 0.9456, 0.219, 0.6984], ["O", 0.6823, 0.8305, 0.963], ["O", 0.3719, 0.907, 0.8974], ["O", 0.9326, 0.4797, 0.8648], ["O", 0.5008, 0.5322, 0.7875], ["Si", 0.8156, 0.8447, 0.8431], ["O", 0.9462, 0.1761, 0.7801], ["O", 0.2301, 0.7601, 0.7932], ["O", 0.8141, 0.1884, 0.9629], ["O", 0.2255, 0.2834, 0.7792], ["O", 0.8287, 0.6534, 0.9605], ["O", 0.4328, 0.4959, 0.8508], ["Ta", 0.7478, 0.0687, 0.8854], ["O", 0.8827, 0.9765, 0.6908], ["O", 0.1206, 0.8617, 0.8869], ["Ta", 0.0476, 0.1491, 0.6738], ["Ta", 0.4045, 0.1813, 0.6771], ["Ta", 0.7714, 0.9882, 0.7848], ["O", 0.6274, 0.6585, 0.9006], ["O", 0.5784, 0.1857, 0.6692], ["O", 0.9539, 0.638, 0.9125], ["O", 0.4577, 0.0702, 0.8016], ["O", 0.5398, 0.0079, 0.9559], ["O", 0.0029, 0.4697, 0.6423], ["O", 0.3564, 0.033, 0.8539], ["O", 0.7796, 0.1523, 0.6421], ["O", 0.9249, 0.7946, 0.8508], ["O", 0.7933, 0.9416, 0.8658], ["O", 0.3498, 0.1713, 0.6402], ["O", 0.4167, 0.9046, 0.7525], ["Ta", 0.8359, 0.8039, 0.6661], ["O", 0.59, 0.0572, 0.8596], ["Ta", 0.2588, 0.0412, 0.8921], ["O", 0.5027, 0.9633, 0.6389], ["O", 0.1407, 0.502, 0.7667], ["Ta", 0.4064, 0.3434, 0.771], ["Si", 0.5502, 0.5233, 0.6751], ["O", 0.8599, 0.8313, 0.9234], ["Ta", 0.5288, 0.0843, 0.7646], ["O", 0.643, 0.9954, 0.6863], ["Si", 0.2485, 0.7125, 0.8252], ["Ta", 0.5197, 0.2071, 0.8333], ["Ta", 0.4264, 0.8119, 0.929], ["Si", 0.494, 0.2758, 0.9385], ["O", 0.7728, 0.9494, 0.7453], ["O", 0.7584, 0.5547, 0.8694], ["O", 0.4647, 0.2152, 0.7543], ["Ta", 0.2483, 0.7079, 0.7548], ["O", 0.7107, 0.8257, 0.6421], ["O", 0.1944, 0.3992, 0.9574], ["O", 0.9074, 0.1189, 0.9101], ["O", 0.3754, 0.2503, 0.9616], ["O", 0.2067, 0.1639, 0.6883], ["O", 0.6882, 0.1461, 0.735], ["Si", 0.4289, 0.9409, 0.8646], ["Ta", 0.6696, 0.6853, 0.9406], ["O", 0.002, 0.0119, 0.6432], ["O", 0.7011, 0.1777, 0.9123], ["Ta", 0.1595, 0.5027, 0.6637], ["O", 0.4205, 0.1439, 0.9167], ["O", 0.1233, 0.3026, 0.6447], ["Ta", 0.781, 0.0706, 0.7144], ["O", 0.1676, 0.6505, 0.684], ["O", 0.2574, 0.649, 0.9131], ["O", 0.3058, 0.6059, 0.6398], ["O", 0.372, 0.4154, 0.9019], ["O", 0.1558, 0.3232, 0.8298], ["Si", 0.8694, 0.352, 0.8429], ["O", 0.5912, 0.4114, 0.9182], ["Ta", 0.4963, 0.6438, 0.8163], ["O", 0.199, 0.4275, 0.6987], ["O", 0.8567, 0.2162, 0.8586], ["O", 0.1828, 0.8414, 0.6453], ["Ta", 0.97, 0.6687, 0.872]]}, "definitions": "The barrier for holes is the channel's valence edge less the insulator's, and that for electrons is the insulator's conduction edge less the channel's. By our own rule, the glass's valence edge passes over one filled level for every 20 anions, which in oxides usually puts it 0.2 to 0.7 eV under the highest, and with nitrogen can put it further. Its conduction edge passes over up to as many empty levels that are spread over fewer than ten atoms.", "run_times": ["r²SCAN and HSE06 on the channel's crystal (4 atoms): 11 s on 16 vCPUs (Intel Xeon).", "melt, quench and vibrations of the glass with PET-MAD, 6 runs (104 atoms): 1,249 to 1,874 s each on 4 vCPUs (AMD EPYC, Intel Xeon).", "r²SCAN relaxation of the glass in the DFT code, 6 runs (104 atoms): 142 to 403 s each on 16 vCPUs (AMD EPYC, Intel Xeon).", "levels of the glass in the DFT code, once with HSE06 and twice with dielectric-dependent PBE0, 6 runs (104 atoms): 232 to 567 s each on 16 vCPUs (AMD EPYC, Intel Xeon).", "melt and quench of the insulator on the channel with PET-MAD, 10 runs (284 atoms): 684 to 1,584 s each on 16 vCPUs (AMD EPYC, Intel Xeon).", "r²SCAN relaxation of the stack in the DFT code, 10 runs (374 atoms): 424 to 780 s each on 16 vCPUs (AMD EPYC)."]}